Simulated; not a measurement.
{"formula": "Cs5TlF6", "space_group": "C2/m", "property": "refractive index and optical absorption", "method": {"name": "r²SCAN with spin–orbit coupling, by independent particles, with the shift that would give HSE06's gap without the coupling, and without excitons, local fields or phonons", "program": "dft", "known_error": "In our tests it missed 15 measured gaps of compounds of Tl, Pb or Bi by 0.4 eV on average, mostly too low, and eight refractive indices were 4% too high."}, "notes": ["Each transition is smeared by 0.1 eV, which limits how well an onset is placed.", "In our tests on five halides of Tl or Pb, HSE06's gap with the coupling was 0.4 to 1.0 eV narrower than the measured one.", "The remaining notes are on the crystal's structure and ground state.", "Without spin–orbit coupling, the gap in r²SCAN of a halide of Tl or Pb is typically about 10% too narrow.", "With spin–orbit coupling a gap in r²SCAN is usually too narrow, so it needn't be nearer the real one than the gap without."], "values": {"refractive_index_at_long_wavelengths": 1.6, "electronic_permittivity": 2.57, "refractive_index_at_589_nm": 1.62, "birefringence_at_long_wavelengths": 0.001, "birefringence_at_589_nm": 0.001, "abbe_number": 45, "onset_of_direct_absorption_at_1_per_μm_eV": 5.77, "onset_above_band_gap_eV": 0.01, "onset_of_direct_absorption_at_10_per_μm_eV": 5.77, "direct_absorption_at_589_nm_per_μm": 0, "efficiency_of_an_ideal_solar_cell_0.5_μm_thick_by_direct_absorption_percent": 0.0}, "structure": {"cell": {"a": 7.276, "b": 12.599, "c": 7.264, "beta": 109.51}, "sites": [["Cs", "2a", 0, 0, 0], ["Cs", "4g", 0, 0.3336, 0], ["Cs", "4h", 0, 0.1668, 0.5], ["Tl", "2d", 0, 0.5, 0.5], ["F", "4i", 0.2625, 0, 0.7431], ["F", "8j", 0.2403, 0.3407, 0.743]], "relaxed_in": "r²SCAN", "starting_structure": "a calculated one from the Alexandria database"}, "ground_state": {"method": "r²SCAN", "program": "dft", "energy_above_hull_meV_per_atom": 19, "magnetic_order": "none"}, "notes_on_the_results": {"notes": ["Every transition is moved up by 0.86 eV, which without the coupling would make the least direct gap 6.30 eV, as in HSE06. The coupling narrows r²SCAN's least direct gap by 0.53 eV, to 4.91 eV, which the shift makes 5.77 eV. It narrows r²SCAN's band gap by 0.46 eV, and the same change turns the 6.23 eV in HSE06 into 5.76 eV.", "Up to 13 eV, the mean ε₂, smoothed by 0.1 eV, has 5 peaks, of which the lowest in energy and the most prominent are 2.1 at 5.9 eV, 2.4 at 6.9 eV, 1.6 at 8.0 eV and 2.0 at 10.2 eV.", "Without the coupling, by the same functional and shift, absorption would reach 1 per μm at 6.30 eV, which is 0.07 eV above its band gap of 6.23 eV; the index at 589 nm would be 1.61; the Abbe number would be 48.6; a film's efficiency would be 0.0%."]}, "run_times": {"this_property": ["r²SCAN single point (12 atoms, 36 k-points): 11 s on 4 vCPUs (Intel Xeon).", "HSE06 single point with band energies (12 atoms, 3×3×3 k-mesh, bands at 11 k-points): 28 s on 16 vCPUs (Intel Xeon).", "r²SCAN+SOC single point with band energies (12 atoms, 36 k-points, with a search for the band edges over many further k-points): 19 s on 16 vCPUs (Intel Xeon).", "r²SCAN+SOC single point with independent-particle optics (12 atoms, 36 k-points, 972-point k-mesh for the optics, 214 bands): 8.1 min on 16 vCPUs (Intel Xeon).", "r²SCAN single point with independent-particle optics (12 atoms, 36 k-points, 972-point k-mesh for the optics, 107 bands): 67 s on 16 vCPUs (Intel Xeon).", "r²SCAN single point with independent-particle optics (12 atoms, 4×4×4 k-mesh, 107 bands, k·p interpolation between the k-points): 24 s on 4 vCPUs (AMD EPYC).", "Together these used 2.7 vCPU-hours."]}}